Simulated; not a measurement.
{"formula": "BaNb2V2O11", "space_group": "R-3m", "property": "vacancy", "of": {"defect": "Nb vacancy", "charge": 0}, "method": {"name": "r²SCAN supercell, relaxed in a fixed cell", "program": "dft", "known_error": "In 25 pure metals the vacancy's energy was 0.3 eV from the measured one on average and up to 1.1 eV off, and five vacancies other than O's in compounds with a gap were 0.2 to 1.1 eV too low; no alloy or metallic compound was checked, and of magnetic compounds only two oxides, whose O vacancies were 0.3 and 0.9 eV too high."}, "notes": ["Those differ slightly, which adds to the error of any difference between the runs, and can by itself fail a check.", "Only the neutral defect was calculated, though in a crystal with a gap a charged one may cost less.", "The remaining notes are on the crystal's structure and ground state.", "In our tests on thirteen oxides of pentavalent V, the gap in r²SCAN was from 13% narrower than the measured one to 30% wider, and more often wider."], "values": {"formation_energy_with_its_atom_put_in_its_element_eV": null, "element_as": null, "change_of_net_moment_muB": null}, "structure": {"cell": {"a": 5.556, "c": 28.258}, "sites": [["Ba", "3a", 0, 0, 0], ["Nb", "6c", 0, 0, 0.1306], ["V", "6c", 0, 0, 0.3982], ["O", "6c", 0, 0, 0.3402], ["O", "9d", 0.5, 0, 0.5], ["O", "18h", 0.1616, 0.8384, 0.0831]], "relaxed_in": "r²SCAN", "starting_structure": "a calculated one from the Materials Project"}, "ground_state": {"method": "r²SCAN", "program": "dft", "energy_above_hull_meV_per_atom": 0, "magnetic_order": "none"}, "notes_on_the_results": {"notes": ["Its energy isn't settled. Of the 29 atoms over 5.0 Å away, it moves 2 by more than the 0.5 Å that is allowed. The largest such move is O's 0.55 Å, so the supercell may be too small for it, or the crystal unstable. With the atom put back, the supercell doesn't return to the crystal's state, but stays 6.35 eV above it. In a supercell of 64 atoms that repeats every 11.1 Å, the calculation gave 14.16 eV for the vacancy, against bcc Nb (space group Im-3m). Relaxed again without the vacancy, the supercell stays 6.35 eV above the undistorted crystal, so the vacancy is set against the undistorted one, with only 0.05 eV taken off for that. The cell's net moment changed by 1.00 μB. A lone vacancy's energy in this crystal may be very different, so nothing here counts as a value. A learned potential (PET-OMat) finds the crystal itself ready to distort, which may be its own error, so DFT started from the undistorted crystal. There was no general search for other minima, and one may be lower. Six further starting structures for DFT had a new bond or two between the vacancy's anions. One of those gave the lowest form."]}, "run_times": {"this_property": ["The learned potential PET-OMat, relaxations of a supercell with a vacancy (63 atoms, 1 defect position): 1.9 min on 16 vCPUs (AMD EPYC).", "r²SCAN relaxation in a fixed cell, 15 runs (9 k-points): from 54 s (63 atoms, 12 steps) to 5.3 min (63 atoms, 31 steps) on 16 vCPUs, summing to 32 min.", "r²SCAN single point, 15 runs: from 23 s (64 atoms, 16 k-points) to 62 s (63 atoms, 9 k-points, spin-polarised) on 16 vCPUs (AMD EPYC), summing to 9.8 min.", "r²SCAN single point, 2 runs (16 atoms): 5 s (36 k-points) and 9 s (64 k-points) on 4 vCPUs (AMD EPYC).", "r²SCAN single point, 3 runs (63 atoms, spin-polarised): from 2.5 min (9 k-points) to 2.7 min (16 k-points) on 16 vCPUs (AMD EPYC), summing to 7.9 min.", "Together these used 14 vCPU-hours.", "Its runs, timed or not, include those on the perfect crystal, but not any shared ones behind its element's energy."]}}